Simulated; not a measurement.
{"formula": "SrO2", "space_group": "C2/c", "property": "shifts of the vibrations at Γ with pressure", "method": {"name": "harmonic modes at Γ, from force constants by perturbation theory in r²SCAN, in cells with 2% less and more volume, with the shape and atoms relaxed", "program": "The DFT code, with our own scripts for the modes and their slopes", "known_error": "In our tests on 14 insulators without moments, half of 62 measured slopes, all under 10 cm⁻¹ per GPa, were met within 0.4, and nine in ten within 1.1."}, "notes": ["A Grüneisen parameter is −d ln ν/d ln V, and a slope is that times the frequency over the bulk modulus, both at zero pressure and 0 K.", "In our tests, two codes' Grüneisen parameters differed by up to 0.15 for lines above 170 cm⁻¹, and mostly by up to 0.4 for those from 90 to 150, and none under 90 was compared. For a line near 90 cm⁻¹ that pressure softens fast, they were −5.9 and −4.4.", "Polar modes are taken at their transverse frequencies.", "The cell's angles change too, so the axes' changes needn't add up to the volume's.", "The remaining notes are on the crystal's structure and ground state.", "The gap in r²SCAN is typically 20 to 30% too narrow, by our tests."], "caution": "Some of these results are doubtful; see the notes after them.", "values": {"highest_mode_slope_cm-1_per_GPa": 8.3, "highest_mode_gruneisen_parameter": 0.57, "least_gruneisen_parameter_of_modes_from_50_cm-1": null, "modes": [{"frequency_cm-1": 107, "symmetry": "Ag", "allowed_in": "Raman", "gruneisen_parameter": -0.5, "slope_cm-1_per_GPa": -0.9, "kinetic_energy_and_motion": "Sr 93%"}, {"frequency_cm-1": 109, "symmetry": "Bg", "allowed_in": "Raman", "gruneisen_parameter": 1.4, "slope_cm-1_per_GPa": 2.5, "kinetic_energy_and_motion": "Sr 86%"}, {"frequency_cm-1": 191, "symmetry": "Bg", "allowed_in": "Raman", "gruneisen_parameter": -0.44, "slope_cm-1_per_GPa": -1.4, "kinetic_energy_and_motion": "Sr 65%, O 35%"}, {"frequency_cm-1": 206, "symmetry": "Bu", "allowed_in": "infrared", "gruneisen_parameter": 0.4, "slope_cm-1_per_GPa": 1.3, "kinetic_energy_and_motion": "O 81%, Sr 19%; shifts O₂ groups"}, {"frequency_cm-1": 225, "symmetry": "Au", "allowed_in": "infrared", "gruneisen_parameter": 1.28, "slope_cm-1_per_GPa": 4.7, "kinetic_energy_and_motion": "O 76%, Sr 24%; shifts O₂ groups"}, {"frequency_cm-1": 233, "symmetry": "Bu", "allowed_in": "infrared", "gruneisen_parameter": 2.27, "slope_cm-1_per_GPa": 8.7, "kinetic_energy_and_motion": "O 80%, Sr 20%; shifts O₂ groups"}, {"frequency_cm-1": 245, "symmetry": "Bg", "allowed_in": "Raman", "gruneisen_parameter": 2.19, "slope_cm-1_per_GPa": 8.8, "kinetic_energy_and_motion": "O 52%, Sr 48%"}, {"frequency_cm-1": 257, "symmetry": "Au", "allowed_in": "infrared", "gruneisen_parameter": 1.52, "slope_cm-1_per_GPa": 6.4, "kinetic_energy_and_motion": "O 100%; shifts O₂ groups"}, {"frequency_cm-1": 268, "symmetry": "Ag", "allowed_in": "Raman", "gruneisen_parameter": 1.65, "slope_cm-1_per_GPa": 7.2, "kinetic_energy_and_motion": "O 93%; turns O₂ groups"}, {"frequency_cm-1": 271, "symmetry": "Bu", "allowed_in": "infrared", "gruneisen_parameter": 0.98, "slope_cm-1_per_GPa": 4.4, "kinetic_energy_and_motion": "O 86%; shifts O₂ groups"}, {"frequency_cm-1": 313, "symmetry": "Bg", "allowed_in": "Raman", "gruneisen_parameter": null, "slope_cm-1_per_GPa": null, "kinetic_energy_and_motion": "O 98%; turns O₂ groups"}, {"frequency_cm-1": 321, "symmetry": "Ag", "allowed_in": "Raman", "gruneisen_parameter": null, "slope_cm-1_per_GPa": null, "kinetic_energy_and_motion": "O 100%; turns O₂ groups"}, {"frequency_cm-1": 334, "symmetry": "Au", "allowed_in": "infrared", "gruneisen_parameter": 0.73, "slope_cm-1_per_GPa": 4.0, "kinetic_energy_and_motion": "O 97%; shifts O₂ groups"}, {"frequency_cm-1": 870, "symmetry": "Bg", "allowed_in": "Raman", "gruneisen_parameter": 0.59, "slope_cm-1_per_GPa": 8.5, "kinetic_energy_and_motion": "O 100%; stretches O–O"}, {"frequency_cm-1": 888, "symmetry": "Ag", "allowed_in": "Raman", "gruneisen_parameter": 0.57, "slope_cm-1_per_GPa": 8.3, "kinetic_energy_and_motion": "O 100%; stretches O–O"}], "bulk_modulus_GPa": 61, "percent_change_of_axes_for_1_percent_of_volume": {"a": 0.0, "b": 0.58, "c": 0.19}}, "structure": {"cell": {"a": 7.241, "b": 3.811, "c": 7.443, "beta": 118.89}, "sites": [["Sr", "4e", 0, 0.1621, 0.25], ["O", "8f", 0.2347, 0.1639, 0.082]], "relaxed_in": "r²SCAN", "starting_structure": "a calculated one from the Open Quantum Materials Database"}, "ground_state": {"method": "r²SCAN", "program": "dft", "energy_above_hull_meV_per_atom": 6, "magnetic_order": "none"}, "notes_on_the_results": {"notes": ["The lines at 313 and 321 cm⁻¹ move too unevenly on the two sides to have a single slope. Squeezing and stretching give Grüneisen parameters of −0.24 and 0.37 at 313 cm⁻¹; −0.44 and 0.20 at 321 cm⁻¹. Any other figure for such a line is the mean of the two sides', and counts as no value.", "A separate calculation of its harmonic spectrum, by frozen waves, found no imaginary mode at its own wavevectors.", "The remaining notes are on the crystal's structure and ground state.", "The crystal lies 6 meV per atom above another structure of this formula, one from OQMD in space group C2/c too but with its atoms arranged differently."]}, "run_times": {"this_property": ["r²SCAN relaxation in a fixed cell, 9 runs (6 atoms, 450 k-points): from 5 s (3 steps) to 13 s (4 steps) on 16 vCPUs (AMD EPYC), summing to 77 s.", "r²SCAN DFPT Γ-point phonons with their ground state, 3 runs (6 atoms, 108 k-points): 7 to 12 s each on 16 vCPUs, summing to 29 s.", "Together these used 28 vCPU-minutes."]}}